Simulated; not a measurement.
{"formula": "RbTlFe2Cl8", "space_group": "C2/m", "property": "magnetic ground state among collinear orders", "method": {"name": "r²SCAN+U+rVV10 (U = 2.5 eV on Fe)", "program": "dft", "known_error": "On oxides and halides with a U in our tests, it told rightly whether a magnet has a net moment or is an antiferromagnet in 158 of 184, missed measured ordered moments by 0.3 μB on average, and gave an order to 10 of 11 that really have none. Its competing phases and elements may have used any of our builds. Put on one zero, their energies agreed within 0.13 meV per atom in nine of ten, but about one magnetic run in fifty ended in another state."}, "notes": ["The moments are spins alone, and a site's is that within a sphere whose radius is about 0.4 of its atom's shortest bond.", "A label such as Cl1 counts that element's sites, in the structure's order.", "The values with spin–orbit coupling rest on a further run, with no atom moved and the spins started along c. All the others leave it out.", "In our tests on five chlorides and bromides, the gap in r²SCAN with a U was up to 1.5 eV too narrow."], "caution": "Some of these results are doubtful; see the notes after them.", "structure": {"cell": {"a": 9.901, "b": 7.129, "c": 10.463, "beta": 91.24}, "sites": [["Rb", "2a", 0, 0, 0], ["Tl", "2c", 0, 0, 0.5], ["Fe", "4i", 0.441, 0, 0.7452], ["Cl", "4i", 0.3245, 0, 0.5631], ["Cl", "4i", 0.3304, 0, 0.9263], ["Cl", "8j", 0.0736, 0.2501, 0.7463]], "relaxed_in": "r²SCAN+U+rVV10 (U = 2.5 eV on Fe)", "starting_structure": "a calculated one from the Alexandria database"}, "values": {"magnetic_order": "antiferromagnetic", "kind_of_order_is_decided_in_this_method": true, "net_moment_μB_per_formula_unit": 0.0, "site_moments_μB": {"Fe": [3.9, -3.9], "Cl1": [0.14, -0.14], "Cl2": [0.14, -0.14], "Cl3": [0.14, -0.14]}, "with_spin_orbit": {"sizes_of_spin_moments_μB": {"Fe": 3.9}}, "without_it_on_the_same_k_points": {"sizes_of_spin_moments_μB": {"Fe": 3.9}}, "list_of_orders": [{"order": "the ground state's order (spins opposed in none of the Fe–Fe pairs at 5.29 Å, none at 5.43 Å and half at 6.10 Å)", "energy_meV_per_magnetic_atom": -2.4}, {"order": "spins opposed in none of the Fe–Fe pairs at 5.29 Å, all at 5.43 Å and half at 6.10 Å", "energy_meV_per_magnetic_atom": -1.9}, {"order": "spins opposed in all of the Fe–Fe pairs at 5.29 Å, none at 5.43 Å and half at 6.10 Å", "energy_meV_per_magnetic_atom": -1.4}, {"order": "spins opposed in all of the Fe–Fe pairs at 5.29 Å, none at 5.43 Å and none at 6.10 Å", "energy_meV_per_magnetic_atom": -1.0}, {"order": "parallel spins", "energy_meV_per_magnetic_atom": 0}]}, "ground_state": {"method": "r²SCAN+U+rVV10", "program": "dft", "energy_above_hull_meV_per_atom": 26}, "notes_on_the_results": {"notes": ["By their coarse meshes of k-points, the list's energies can be several meV off.", "The crystal's relaxation moved far from the starting structure.", "Spins are parallel out to 5.43 Å, and opposed in half of the Fe–Fe pairs at 6.10 Å and in all at 7.13 Å.", "This is the lowest state found from 18 collinear starts. The list's distances and energies, per Fe, are from rougher runs with fewer k-points, on the structure relaxed from parallel spins. With the full k-points, and relaxed only where that promised a gain, this state lies 2.4 meV per Fe below parallel spins. Relaxing this order promised next to no gain, so its structure is the one to which the parallel start relaxed. The list leaves out further states, from −0.9 up."]}}